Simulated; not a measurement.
{"formula": "AsClF2", "space_group": "Ama2", "property": "effective masses", "method": {"name": "r²SCAN+rVV10 without spin–orbit coupling or phonons, as the bare bands' conductivity masses, averaged over each edge's carriers at 300 K", "program": "The DFT code and BoltzTraP2 26.3.1"}, "notes": ["A carrier's mass is the harmonic mean over directions.", "The distance to the next band is the least at one k-point, among the states within 0.1 eV of the edge.", "Values are capped at 50 mₑ. A heavier mass is only rough, and the interpolation's noise can make it far too light.", "Coordinates of k are in the reciprocal axes of the conventional cell.", "The remaining notes are on the crystal's structure and ground state.", "In a crystal of molecules, the gap in r²SCAN+rVV10 was typically 35 to 45% narrower than by G₀W₀ in our tests."], "caution": "Some of these results are doubtful; see the notes after them.", "structure": {"cell": {"a": 7.56, "b": 10.17, "c": 4.093}, "sites": [["As", "4b", 0.25, 0.18, 0], ["Cl", "4b", 0.25, -0.03, -0.1097], ["F", "8c", 0.0838, 0.1726, 0.2967]], "relaxed_in": "r²SCAN+rVV10", "starting_structure": "a calculated one, made by putting other elements into a structure from the Materials Project or the Crystallography Open Database and relaxing it with the learned potential PET-OMat"}, "values": {"electron_mass_mₑ": 0.96, "electron_masses_by_direction_mₑ": {"along c": 0.78, "along b": 1.0, "along a": 1.1}, "electron_density_of_states_mass_mₑ": 0.95, "effective_density_of_conduction_states_at_300_K_per_cm3": 2.3e+19, "conduction_bottom_at": "zone-boundary point k = (0, 1, 0)", "distance_to_the_next_conduction_band_eV": 0.28, "hole_mass_mₑ": 3.3, "hole_masses_by_direction_mₑ": {"along b": 1.8, "along c": 3.0, "along a": "over 50"}, "hole_density_of_states_mass_mₑ": 5.5, "effective_density_of_valence_states_at_300_K_per_cm3": 3.2e+20, "valence_top_at": "zone-boundary point k = (0, 1, 0)", "distance_to_the_next_valence_band_eV": 0.0}, "ground_state": {"method": "r²SCAN+rVV10", "program": "dft", "energy_above_hull_meV_per_atom": 33, "magnetic_order": "none"}, "notes_on_the_results": {"notes": ["Holes, whose edge lies at the zone-boundary point k = (0, 1, 0): 1.75 mₑ along b, 3.01 along c and 110 along a, with a harmonic mean of 3.29. Their density-of-states mass, with all bands and valleys, is 5.50 mₑ. At the edge's own wavevector, the next band lies 0.05 eV lower. Among the states within 0.1 eV of the edge, that vertical distance falls to zero.", "The remaining notes are on the crystal's structure and ground state.", "The crystal's relaxation moved far from the starting structure."], "on_the_method": {"known_error": "We have no test on crystals of molecules or on bands as narrow as its holes', whose masses depend strongly on the functional, and whose real carriers often hop as small polarons."}}, "run_times": {"this_property": ["r²SCAN+rVV10 single point with band energies, 2 runs (8 atoms, 72 k-points): 20 s (bands at 70 k-points) and 51 s (bands at 41 k-points) on 4 vCPUs (Intel Xeon).", "r²SCAN+rVV10 single point with band energies, 4 runs (8 atoms, 72 k-points): from 6 s (bands at 260 k-points) to 12 s (bands at 320 k-points) on 16 vCPUs (Intel Xeon), summing to 38 s.", "BoltzTraP2, band interpolation and Boltzmann transport (8 atoms, 6 bands, 591 irreducible k-points): 22 s on 4 vCPUs (AMD EPYC).", "Together these used 16 vCPU-minutes."]}}